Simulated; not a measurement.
{"formula": "Ta3NbAu", "space_group": "P-1", "property": "plasma frequency and Fermi velocity", "method": {"name": "r²SCAN", "program": "The DFT code and BoltzTraP2 26.3.1", "known_error": "In our tests on 28 metals, its plasma frequencies missed the measured ones by 13% in the median and were mostly too high, most of all in the magnets Fe and FeSn, at 1.7 and 2.6 times the measured."}, "notes": ["BoltzTraP2 interpolated the bands from 4693 irreducible k-points. The sums over the Fermi surface are at 300 K, without spin–orbit coupling. The plasma frequency is Drude's, unscreened. All electrons are taken to have one mean free path λ, which isn't calculated. Correlations that make electrons heavier are left out."], "values": {"plasma_frequency_eV": 3.02, "rms_fermi_velocity_1e5_m_per_s": 2.61, "resistivity_times_mean_free_path_1e-16_ohm_m2": 15.3, "lowest_plasma_frequency_eV": 2.84, "highest_plasma_frequency_eV": 3.12, "resistivity_times_mean_free_path_along_best_axis_1e-16_ohm_m2": 14.2, "resistivity_times_mean_free_path_along_worst_axis_1e-16_ohm_m2": 16.8}, "structure": {"cell": {"a": 5.414, "b": 5.59, "c": 7.193, "alpha": 67.27, "beta": 76.81, "gamma": 62.57}, "sites": [["Ta", "2i", 0.0404, 0.2488, 0.4055], ["Ta", "2i", 0.1439, 0.7431, 0.1983], ["Ta", "2i", 0.2426, 0.2555, 0.0134], ["Nb", "2i", 0.3499, 0.754, 0.8004], ["Au", "2i", 0.452, 0.2511, 0.614]], "relaxed_in": "r²SCAN", "starting_structure": "a calculated one from the Alexandria database"}, "ground_state": {"method": "r²SCAN", "program": "dft", "energy_above_hull_meV_per_atom": 88, "magnetic_order": "none"}, "notes_on_the_results": {"notes": ["The plasma frequency is 3.12 eV at 14° from b, 3.10 at 13° from [10−1] and 2.84 at 22° from [1−11], with a root mean square of 3.02. On their own k-mesh, these sums have 0.91 states per eV and atom at the Fermi level.", "The resistivity times λ is 14.2 × 10⁻¹⁶ Ω m² at 3° from [10−1], 15.0 at 8° from b and 16.8 at 21° from [1−11], with a harmonic mean of 15.3."]}, "run_times": {"this_property": ["r²SCAN single point with band energies, 9 runs (10 atoms, 280 k-points): from 14 s (bands at 218 k-points) to 49 s (bands at 1,634 k-points) on 16 vCPUs (AMD EPYC), summing to 4.5 min.", "BoltzTraP2, band interpolation and Boltzmann transport, 3 runs (10 atoms, 7 bands): from 4 s (218 irreducible k-points) to 11 s (1,634 irreducible k-points) on 4 vCPUs (AMD EPYC), summing to 20 s.", "BoltzTraP2, band interpolation and Boltzmann transport (10 atoms, 7 bands, 4,693 irreducible k-points): 77 s on 32 vCPUs (AMD EPYC).", "Together these used 1.9 vCPU-hours."]}}